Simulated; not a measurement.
{"formula": "HfTaTe4", "space_group": "P2/m", "property": "orbital make-up of the electronic states", "method": {"name": "r²SCAN+rVV10, with Löwdin's projections of the states", "program": "our DFT code", "known_error": "In our tests on 61 crystals, our DFT code and VASP agreed within 0.05 eV on a centre and 1 point on a share nine times in ten, but another choice of orbitals often changes a share by 10 to 60% of itself, and typically moves a centre by 0.1 eV, or by 0.3 for an early metal's d and 0.7 for a metal's p."}, "notes": ["Our DFT code projects the states on free atoms' orbitals, made orthogonal by Löwdin's method, and our own script averages over energy, so counts and shares are approximate.", "A shell's centre is the mean energy of the middle 80% of its filled states, over all its element's atoms, and its marks are the means around their 10% and 90% points. Its count includes its share of the bonds, so a formally empty shell has one too.", "Energies are from the Fermi level, and states are counted down to −17 eV. A shell may have gaps between its marks, so its centre is a mean and needn't be a level. Weight in a distant band can pull a mark far out, and the centre too.", "Densities of states are of both spins, and are converged to about 5%, except beside narrow peaks and in dips. Those at the Fermi level are averaged over about 0.1 eV, so beside a steep edge they take in its tail.", "The rest of the states lies in shells that aren't named, such as most elements' outer s, or in no orbital, as between the atoms. Most metals' empty p shells aren't projected on, so their neighbours' counts and shares take in part of that weight.", "These states are calculated without spin–orbit coupling, which would split Hf 5d, Ta 5d and Te 5p."], "values": {"filled_shells": {"Hf 5d": {"electrons_per_atom": 3.0, "centre_eV": null, "lower_mark_eV": null, "upper_mark_eV": -0.9}, "Ta 5d": {"electrons_per_atom": 3.9, "centre_eV": -2.95, "lower_mark_eV": null, "upper_mark_eV": -0.4}, "Te 5s": {"electrons_per_atom": 1.8, "centre_eV": -11.54, "lower_mark_eV": -12.4, "upper_mark_eV": -7.8}, "Te 5p": {"electrons_per_atom": 4.3, "centre_eV": -3.16, "lower_mark_eV": -5.0, "upper_mark_eV": -1.4}}, "states_at_the_fermi_level_per_eV_per_atom": 0.45, "mean_states_per_eV_per_atom_in_ranges_from_the_fermi_level": {"−1.5 to 0 eV": 0.37, "−0.3 to 0 eV": 0.39, "0 to 0.3 eV": 0.55, "0 to 1.5 eV": 0.56}, "shares_at_the_fermi_level_percent": {"Ta 5d": 44, "Te 5p": 31, "Hf 5d": 21, "Te 5s": 1, "the rest": 4}, "states_at_the_fermi_level_per_eV_per_atom_of_its_element": {"Hf 5d": 0.57, "Ta 5d": 1.17, "Te 5s": 0.006, "Te 5p": 0.21}}, "structure": {"cell": {"a": 6.619, "b": 3.815, "c": 7.339, "beta": 107.4}, "sites": [["Hf", "1a", 0, 0, 0], ["Ta", "1e", 0.5, 0.5, 0], ["Te", "2m", 0.2547, 0, 0.7474], ["Te", "2n", 0.2578, 0.5, 0.2563]], "relaxed_in": "r²SCAN+rVV10", "starting_structure": "a calculated one from the Alexandria database"}, "ground_state": {"method": "r²SCAN+rVV10", "program": "our DFT code", "energy_above_hull_meV_per_atom": 54, "magnetic_order": "none"}, "notes_on_the_results": {"notes": ["Part of Hf 5d lies far down, among the s bands, which pull its lower mark down to −9.0 eV, and can pull its centre too, which comes out at −3.25 eV, so neither is given as a value.", "Part of Ta 5d lies far down, among the s bands, which pull its lower mark down to −7.4 eV, so that isn't given as a value.", "Within 1.5 eV of the Fermi level the density of states, per eV and atom and averaged over about 0.1 eV, is highest (0.72) at +0.50 eV. It stays above half of that from −0.23 to +0.72 eV. Within 1.5 eV of the Fermi level it is lowest (0.23) at −0.70 eV."]}, "run_times": {"this_property": ["Our DFT code, r²SCAN+rVV10 single point with density of states (6 atoms, 270 k-points, 1,870-point k-mesh for the density of states): 30 s on 16 vCPUs (AMD EPYC)."]}}